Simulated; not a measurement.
{"formula": "CaTi3O(PO4)3", "space_group": "P2_1/m", "property": "relaxed structure and formation energy", "method": {"name": "r²SCAN+U (U = 1.4 eV on Ti)", "program": "dft", "known_error": "On oxides and halides with a U in our tests, it missed measured formation enthalpies by 0.03 eV per atom and volumes by 1% on average. Its competing phases and elements may have used any of our builds. Put on one zero, their energies agreed within 0.13 meV per atom in nine of ten, but about one magnetic run in fifty ended in another state."}, "notes": ["A learned potential took the relaxation's first steps, and DFT finished it. No distortion of lower symmetry was looked for, except any that an order of spins or orbitals brings, so the crystal may be unstable against one.", "The hull is built from a list of measured and predicted phases of these elements, in the same method. Most of those were relaxed by a learned potential and then loosely by DFT, which in a few left the potential's cell as it was.", "The energies of the metals with a U, and of O₂, F₂ and Cl₂, each have a shift that is fitted to measured formation enthalpies.", "A label such as Ti1 counts that element's sites, in the structure's order.", "The formation energy is relative to fcc Ca, Ti's fitted energy, black P (measured enthalpies usually start from red P or else from white P, which lies higher) and O₂'s fitted energy.", "Our list of phases has no other structure of this formula, so none was compared.", "The relaxed crystal is itself among the listed phases, one from the Materials Project.", "In our tests on six oxides and oxyhalides of Ti or V with one d electron, the gap in r²SCAN with a U was 0.1 to 0.7 eV too narrow in three, but about 0.8 too wide in the three whose measured gaps are only 0.1 to 0.2 eV.", "r²SCAN+U can choose the wrong magnetic order, or give one to a crystal that really has none.", "A U can give moments to a compound with one d electron that really has none, as it does the metal SrVO₃, and VO₂, whose ions really pair."], "caution": "Some of these results are doubtful; see the notes after them.", "values": {"formation_energy_eV_per_atom": -2.974, "energy_above_hull_meV_per_atom": 12, "band_gap_eV": 1.23, "gap_is_direct": false, "least_direct_gap_eV": 1.24, "density_g_per_cm3": 3.24, "volume_Å3_per_atom": 12.43, "magnetic_order": "ferrimagnetic", "kind_of_order_is_decided_in_this_method": false, "net_moment_μB_per_formula_unit": 1.0, "dimensions_of_bonding": 3, "is_polar": false, "nearest_neighbours_Å": {"P–O": 1.51, "Ti–O": 1.88, "Ca–O": 2.38}, "neighbours": {"Ca": "7 O at 2.38 to 2.54 Å [3 more O at 3.31 to 3.36 Å]", "Ti1 and Ti2": "6 O at 1.92 to 2.23 Å [TiO₆ octahedron, uneven bonds, angles 66 to 121°]", "Ti3": "5 O at 1.88 to 2.06 Å [distorted TiO₅ square pyramid]", "P1, P2 and P3": "4 O at 1.51 to 1.57 Å", "O1, O3 and O6": "1 P at 1.51 to 1.55 Å and 1 Ti at 1.88 to 2.00 Å (P–O–Ti 136 to 165°)", "O2": "3 Ti (1 at 1.92 and 2 at 2.01 Å)", "O4, O8, O9 and O10": "1 P at 1.53 to 1.54 Å, 1 Ti at 2.05 to 2.23 Å and 1 Ca at 2.38 to 2.54 Å", "O5 and O7": "1 P at 1.55 to 1.57 Å and 2 Ti at 2.01 to 2.16 Å"}, "shortest_distances_of_other_pairs_Å": {"Ti–Ti": 3.24, "Ca–Ti": 3.88}, "lowest_mixture_of_other_formulas": [{"formula": "TiPO4", "space_group": "Cmcm", "share_of_atoms": 0.65, "formation_energy_eV_per_atom": -2.883, "structure_is_from": "the Materials Project"}, {"formula": "Ca3(PO4)2", "space_group": "R3", "share_of_atoms": 0.217, "formation_energy_eV_per_atom": -3.229, "structure_is_from": "the Materials Project"}, {"formula": "TiO2", "space_group": "I4_1/amd", "share_of_atoms": 0.125, "formation_energy_eV_per_atom": -3.301, "structure_is_from": "the Materials Project"}, {"formula": "P", "share_of_atoms": 0.008}], "energy_above_that_mixture_meV_per_atom": 12}, "structure": {"cell": {"a": 7.537, "b": 6.477, "c": 10.317, "beta": 99.14}, "sites": [["Ca", "2e", 0.348, 0.25, 0.8082], ["Ti", "2a", 0, 0, 0], ["Ti", "2e", 0.3445, 0.25, 0.2066], ["Ti", "2e", 0.7888, 0.25, 0.4317], ["P", "2e", 0.2276, 0.25, 0.4985], ["P", "2e", 0.6746, 0.25, 0.1116], ["P", "2e", 0.7439, 0.25, 0.7612], ["O", "2e", 0.0349, 0.25, 0.4189], ["O", "2e", 0.1165, 0.25, 0.0932], ["O", "2e", 0.3604, 0.25, 0.4018], ["O", "2e", 0.4855, 0.25, 0.0326], ["O", "2e", 0.6323, 0.25, 0.2542], ["O", "2e", 0.7938, 0.25, 0.625], ["O", "2e", 0.9209, 0.25, 0.864], ["O", "4f", 0.2179, 0.5534, 0.9054], ["O", "4f", 0.2538, 0.0632, 0.5917], ["O", "4f", 0.3721, 0.5649, 0.2123]], "relaxed_in": "r²SCAN+U (U = 1.4 eV on Ti)", "before_relaxation": {"source": "a calculated one from the Materials Project", "space_group": "P2_1/m", "cell": {"a": 7.755, "b": 6.474, "c": 10.405, "beta": 99.78}, "sites": [["Ca", "2e", 0.3497, 0.25, 0.8086], ["Ti", "2a", 0, 0, 0], ["Ti", "2e", 0.3512, 0.25, 0.1999], ["Ti", "2e", 0.7926, 0.25, 0.4364], ["P", "2e", 0.2193, 0.25, 0.4907], ["P", "2e", 0.6822, 0.25, 0.1153], ["P", "2e", 0.7371, 0.25, 0.7615], ["O", "2e", 0.0259, 0.25, 0.4161], ["O", "2e", 0.1336, 0.25, 0.0951], ["O", "2e", 0.3408, 0.25, 0.3901], ["O", "2e", 0.4951, 0.25, 0.035], ["O", "2e", 0.64, 0.25, 0.2576], ["O", "2e", 0.7849, 0.25, 0.6249], ["O", "2e", 0.9094, 0.25, 0.865], ["O", "4f", 0.2133, 0.5511, 0.9027], ["O", "4f", 0.2494, 0.0615, 0.5837], ["O", "4f", 0.3789, 0.5635, 0.2147]]}}, "notes_on_the_results": {"notes": ["Through its 7 O, Ca shares edges with 2 P, and corners with 7 Ti and 3 P. Through its 6 O, Ti1 shares edges with 2 Ti, and corners with 2 Ca, 2 Ti (Ti–O–Ti 125°) and 4 P. Through its 6 O, Ti2 shares an edge with 1 P, and corners with 3 Ca, 3 Ti (Ti–O–Ti 125 to 129°) and 3 P. Through its 5 O, Ti3 shares corners with 2 Ca, 1 Ti (Ti–O–Ti 129°) and 5 P. Through its 4 O, P1 shares an edge with 1 Ca, and corners with 4 Ti. Through its 4 O, P2 shares an edge with 1 Ti, and corners with 3 Ca and 3 Ti. Through its 4 O, P3 shares an edge with 1 Ca, and corners with 5 Ti.", "The TiO₂ in the mixture lies 8 meV per atom below its usual form, which is in space group P4_2/mnm (COD 9001681).", "The magnetic order is undecided, since the lowest states are too close to rank with confidence.", "The gap depends on the order: in r²SCAN+U and on the same k-points, another state, with opposed spins and no net moment, has a gap that is 0.05 eV narrower.", "Occupations of the d shells' natural orbitals, out of 1 for each spin, with U = 1.4 eV on Ti: Ti1, majority 0.99, 0.25, 0.18, 0.11, 0.08 and minority 0.21, 0.17, 0.10, 0.08, 0.05; Ti2, majority 0.99, 0.22, 0.19, 0.11 × 2 and minority 0.20, 0.18, 0.10 × 2, 0.06; Ti3, majority 0.98, 0.19, 0.17, 0.12, 0.11 and minority 0.18, 0.16, 0.11, 0.10, 0.06.", "The electrons with a U may settle in several states, and this is the lowest that a search found in this cell.", "The band gap is indirect, from the zone-boundary point k = (0, 0, 0.5) to Γ. Both edges of the gap belong to the majority spin. The least direct gap within one spin lies at the zone-boundary point k = (0, 0, 0.5). Here k is in the reciprocal axes of the conventional cell."]}, "run_times": {"relaxation_and_ground_state": ["The learned potential PET-MAD, first guess at the structure, which DFT may not use (40 atoms): 16 s on 4 vCPUs (AMD EPYC).", "r²SCAN+U single point, 48 runs (spin-polarised): from 7 s (40 atoms, 12 k-points, light settings) to 1.7 min (80 atoms, 40 k-points) on 16 vCPUs (AMD EPYC), summing to 19 min.", "r²SCAN+U single point (40 atoms, 18 k-points, light settings): 19 s on 4 vCPUs (AMD EPYC).", "r²SCAN+U search for the lowest filling of the orbitals, 2 runs (40 atoms, 8 k-points, spin-polarised, light settings): 45 s to 21 min each on 4 vCPUs (AMD EPYC).", "r²SCAN+U relaxation (40 atoms, 48 k-points, spin-polarised, 9 steps): 80 s on 16 vCPUs (AMD EPYC).", "r²SCAN+U single point with band energies, 2 runs (40 atoms, 80 k-points, spin-polarised): 53 s (bands at 28 k-points) and 74 s (bands at 63 k-points) on 16 vCPUs (AMD EPYC).", "Together these used 7.4 vCPU-hours."]}}